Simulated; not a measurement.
{"formula": "Sn3As2Se6", "space_group": "P-3", "property": "electronic permittivity and Born charges", "method": {"name": "HSE06 perturbation theory, with the ions held, on the structure from r²SCAN+rVV10", "program": "dft", "known_error": "In our tests of HSE06 on 19 crystals without moments, the electronic permittivity was typically 2% from the measured one, and at worst 35% too low."}, "notes": ["HSE06, or a U, can also open a gap in a crystal that is really a metal, and an insulator's response then doesn't apply to it.", "The structure's stability wasn't tested in HSE06.", "The remaining notes are on the crystal's structure and ground state.", "The ground state's two gaps alone don't show whether spin–orbit coupling has inverted the bands."], "caution": "Some of these results are doubtful; see the notes after them.", "structure": {"cell": {"a": 7.239, "c": 6.734}, "sites": [["Sn", "1a", 0, 0, 0], ["Sn", "2d", "1/3", "2/3", 0.4074], ["As", "2d", "1/3", "2/3", 0.9157], ["Se", "6g", 0.0805, 0.355, 0.7299]], "relaxed_in": "r²SCAN+rVV10", "starting_structure": "a calculated one from the Alexandria database"}, "values": {"electronic_permittivity": null, "refractive_index": null, "principal_refractive_indices": null, "birefringence": null, "reflectance_below_the_gap": null, "electronic_polarisability_Å3_per_formula_unit": null, "electronic_permittivity_tensor": null, "born_charges_e": null}, "ground_state": {"method": "r²SCAN+rVV10", "program": "dft", "energy_above_hull_meV_per_atom": 128, "magnetic_order": "none"}, "notes_on_the_results": {"notes": ["The numbers that follow are only as calculated, and are too unsure to count as results. The response to a field didn't converge with the k-points of our usual mesh, and no finer one was run.", "Electronic permittivity ε∞, with the ions held: 12.29 in the plane of a and b and 14.54 along c, with a mean of 13.04. Well below the gap and above the vibrations, the mean gives a refractive index of 3.612, and the birefringence is 0.307, with the higher index for a field along c.", "Born charges in e, as means over directions: Sn1 +5.03, Sn2 +4.72 (principal values +4.41, +4.41 and +5.36), As +1.83 (principal values +1.15, +2.17 and +2.17), Se −3.02 (principal values −4.89, −3.12 and −1.06).", "The crystal has no gap in r²SCAN+rVV10, and a separate run found one of 0.23 eV in HSE06. Band gap in HSE06, with spin–orbit coupling: 0.21 eV, against 0.23 eV without it. With it the least direct gap is 0.67 eV.", "Where the gap without exact exchange is narrow or closed, as it is here, HSE06's electronic permittivity can be far off.", "The remaining notes are on the crystal's structure and ground state.", "The ground state's bands, in r²SCAN+rVV10, touch or overlap only slightly, and that functional can close a real gap."]}, "run_times": {"this_property": ["HSE06 single point (11 atoms, 36 k-points): 32 s on 16 vCPUs (Intel Xeon).", "HSE06 DFPT permittivity and Born charges with their ground state (11 atoms, 36 k-points): 27 min on 32 vCPUs (Intel Xeon).", "Together these used 15 vCPU-hours."]}}